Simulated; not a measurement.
{"formula": "K2AmP4O12", "space_group": "I-4", "property": "magnetic ground state among collinear orders", "method": {"name": "r²SCAN", "program": "dft", "known_error": "On compounds of Ce, Yb and the actinides in our tests, it told rightly whether a magnet has a net moment or is an antiferromagnet in 29 of 41, and gave moments to 30 of 43 that have no magnetic order."}, "notes": ["The moments are spins alone, and a site's is that within a sphere whose radius is about 0.4 of its atom's shortest bond.", "The values with spin–orbit coupling rest on a further run, with no atom moved and the spins started along c. All the others leave it out.", "Nearly all the compounds of Am from which the hull is built are copies of like elements' compounds, so a missing competing phase is likelier than usual.", "A partly filled 5f shell has several states in r²SCAN, and a calculation can end in one that is up to 0.1 eV per atom above the lowest, with another gap and another ranking of the magnetic orders. In our tests against measurement, r²SCAN bound trivalent americium too weakly, by about 0.8 eV for each Am atom, and tetravalent by 0.4. So it can make americium divalent where it really isn't.", "The moments on americium are the spins alone, without the orbital moment. In trivalent americium, the usual kind, the orbital moment cancels the spin, so americium may really have no moment.", "r²SCAN puts the filled 5f levels of americium too high and the empty ones too low, so the real gap may be much wider than r²SCAN's, as it was by 1.5 to 2 eV in our tests of three dioxides.", "The ground state's two gaps alone don't show whether spin–orbit coupling has inverted the bands.", "With spin–orbit coupling a gap in r²SCAN is usually too narrow, unless the bands are inverted, so it needn't be nearer the real one than the gap without."], "caution": "Some of these results are doubtful; see the notes after them.", "structure": {"cell": {"a": 7.423, "c": 10.235}, "sites": [["K", "4e", 0, 0, 0.1734], ["Am", "2c", 0, 0.5, 0.25], ["P", "8g", 0.1574, 0.221, 0.5344], ["O", "8g", 0.0554, 0.8036, 0.5638], ["O", "8g", 0.1108, 0.6927, 0.0396], ["O", "8g", 0.1905, 0.7547, 0.3364]], "relaxed_in": "r²SCAN", "starting_structure": "a guess, made by putting other elements into another crystal's structure, with its cell estimated from like compounds, by learned potentials and a fit to DFT's volumes"}, "values": {"magnetic_order": "ferromagnetic", "kind_of_order_is_decided_in_this_method": false, "net_moment_μB_per_formula_unit": 7.0, "magnetisation_T": 0.29, "site_moments_μB": {"Am": 6.31}, "with_spin_orbit": {"sizes_of_spin_moments_μB": {"Am": 6.14}, "net_spin_moment_μB_per_formula_unit": 6.87}, "without_it_on_the_same_k_points": {"sizes_of_spin_moments_μB": {"Am": 6.31}, "net_spin_moment_μB_per_formula_unit": 7.0}, "list_of_orders": [{"order": "parallel spins", "energy_meV_per_magnetic_atom": 0}, {"order": "spins opposed in half of the Am–Am pairs at 7.33 Å and half at 7.42 Å", "energy_meV_per_magnetic_atom": 0.5}, {"order": "spins opposed in half of the Am–Am pairs at 7.33 Å and all at 7.42 Å", "energy_meV_per_magnetic_atom": 0.6}, {"order": "spins opposed in all of the Am–Am pairs at 7.33 Å and none at 7.42 Å", "energy_meV_per_magnetic_atom": 0.9}]}, "ground_state": {"method": "r²SCAN", "program": "dft", "energy_above_hull_meV_per_atom": 42}, "notes_on_the_results": {"notes": ["By their coarse meshes of k-points, the list's energies can be several meV off.", "The magnetic order is undecided, since the lowest states are too close to rank with confidence. One of them has opposed spins and no net moment, and the values are for another. The spins lie 7.3 Å or more apart and hardly couple, so they would be paramagnetic at all but the lowest temperatures.", "This is the lowest state found from four collinear starts. The list's distances and energies, per Am, are from rougher runs with fewer k-points, on the structure relaxed from parallel spins. With the full k-points, and relaxed only where that promised a gain, the best other state lies 0.5 meV per Am higher. The gap depends on the order: in r²SCAN and on the same k-points, another state, with opposed spins and no net moment, has a gap that is 0.05 eV wider."]}}